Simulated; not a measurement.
{"formula": "BaSrMgSi2O7", "space_group": "P2_1", "property": "self-trapping of a carrier as a small polaron", "of": {"carrier": "electron"}, "method": {"name": "r²SCAN supercell at one k-point, searched from several distortions in PBEsol, with the carrier's self-interaction avoided by taking its energy from an orbital of the distorted, neutral cell and its forces from a run with a twentieth of it", "program": "VASP 6.6.1, with our DFT code for the permittivities", "known_error": "In 34 cases in oxides and halides, of which only three were free holes, it agreed with measurement on whether a carrier traps itself."}, "notes": ["A starting distortion around a single atom was calculated for Ba, and for no other element.", "Only a few of the crystal's bonds and sites were distorted, so a trap elsewhere isn't ruled out.", "The remaining notes are on the crystal's structure and ground state.", "The gap in r²SCAN is typically 20 to 30% too narrow, by our tests."], "structure": {"cell": {"a": 5.275, "b": 8.122, "c": 8.126, "beta": 90.91}, "sites": [["Ba", "2a", 0.0131, 0, 0.0881], ["Sr", "2a", 0.0042, 0.6662, 0.4162], ["Mg", "2a", 0.4979, 0.8335, 0.747], ["Si", "2a", 0.4446, 0.4708, 0.6016], ["Si", "2a", 0.4562, 0.1952, 0.8767], ["O", "2a", 0.2397, 0.6911, 0.1273], ["O", "2a", 0.2513, 0.9727, 0.4045], ["O", "2a", 0.2953, 0.4111, 0.4347], ["O", "2a", 0.3109, 0.0274, 0.8189], ["O", "2a", 0.3122, 0.642, 0.6613], ["O", "2a", 0.3357, 0.2551, 0.0503], ["O", "2a", 0.3492, 0.3333, 0.7404]], "relaxed_in": "r²SCAN", "starting_structure": "a calculated one from the Materials Project"}, "values": {"trapping_energy_eV": 0.0}, "ground_state": {"method": "r²SCAN", "program": "our DFT code", "energy_above_hull_meV_per_atom": 1, "magnetic_order": "none"}, "notes_on_the_results": {"notes": ["The supercell has 48 atoms, and its images lie 9.6 Å apart. In that cell, at one mean-value k-point, away from Γ, VASP relaxed one starting distortion with PBEsol, in which it never bound the electron, and then that one with r²SCAN. In r²SCAN, at that k-point, the undistorted cell's lowest empty orbital is 51% on O, 25% on Ba, 10% on Si and 10% on Sr, counting only what lies within spheres about the atoms, which would miss much of it if it is s-like.", "No self-trapped electron was found. From the likeliest starting structure it spread too far to count as localised in both functionals, even when the forces that it exerts on the atoms were artificially increased. So the trapping energy is given as 0. A large polaron, wider than the cell, isn't ruled out."]}, "run_times": {"this_property": ["Our DFT code, r²SCAN single point (24 atoms, 24 k-points): 21 s on 4 vCPUs (Intel Xeon).", "Our DFT code, r²SCAN DFPT Γ-point phonons, permittivity and Born charges with their ground state (24 atoms, 24 k-points, further k-points of its own for the field's response): 59 s on 16 vCPUs (AMD EPYC).", "pydefect, finite-size charge corrections, 2 runs: 2 to 3 s each on 4 vCPUs (AMD EPYC)."]}}